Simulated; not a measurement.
{"formula": "Mn3Cr2V(PO4)6", "space_group": "P1", "property": "magnetic ground state among collinear orders", "method": {"name": "r²SCAN+U (U = 1.7 eV on Mn, 1 eV on Cr and 1 eV on V)", "program": "dft", "known_error": "On oxides and halides with a U in our tests, it told rightly whether a magnet has a net moment or is an antiferromagnet in 158 of 184, missed measured ordered moments by 0.3 μB on average, and gave an order to 10 of 11 that really have none. Its competing phases and elements may have used any of our builds. Put on one zero, their energies agreed within 0.13 meV per atom in nine of ten, but about one magnetic run in fifty ended in another state."}, "notes": ["The moments are spins alone, and a site's is that within a sphere whose radius is about 0.4 of its atom's shortest bond.", "A label such as Mn1 counts that element's sites, in the structure's order.", "In our tests on oxides, the gap in r²SCAN with a U missed measured ones by 0.5 eV on average, and was about as often too wide as too narrow."], "caution": "Some of these results are doubtful; see the notes after them.", "values": {"magnetic_order": "ferrimagnetic", "kind_of_order_is_decided_in_this_method": false, "net_moment_μB_per_formula_unit": 4.0, "magnetisation_T": 0.11, "site_moments_μB": {"Mn1": -3.29, "Mn2": 4.06, "Mn3": -3.29, "Cr1": 2.46, "Cr2": 2.51, "V": 0.85, "O13": -0.04, "O20": -0.04}, "list_of_orders": [{"order": "the ground state's order (spins opposed in all of the Cr1–Mn3 pairs at 2.88 Å, none of the Cr2–V pairs at 2.90 Å, all of the Cr2–Mn1 pairs at 2.94 Å and all of the Mn3–V pairs at 4.17 Å)", "energy_meV_per_magnetic_atom": -1.8}, {"order": "spins opposed in all of the Cr1–Mn3 pairs at 2.88 Å, all of the Cr2–V pairs at 2.90 Å, all of the Cr2–Mn1 pairs at 2.94 Å and all of the Mn3–V pairs at 4.17 Å", "energy_meV_per_magnetic_atom": -1.4}, {"order": "spins opposed in all of the Cr1–Mn3 pairs at 2.88 Å, all of the Cr2–V pairs at 2.90 Å, none of the Cr2–Mn1 pairs at 2.94 Å and all of the Mn3–V pairs at 4.17 Å", "energy_meV_per_magnetic_atom": -1.2}, {"order": "Cr opposed to Mn and V (spins opposed in all of the Cr1–Mn3 pairs at 2.88 Å, all of the Cr2–V pairs at 2.90 Å, all of the Cr2–Mn1 pairs at 2.94 Å and none of the Mn3–V pairs at 4.17 Å)", "energy_meV_per_magnetic_atom": -0.8}, {"order": "parallel spins", "energy_meV_per_magnetic_atom": 0}, {"order": "Cr and V opposed to Mn (spins opposed in all of the Cr1–Mn3 pairs at 2.88 Å, none of the Cr2–V pairs at 2.90 Å, all of the Cr2–Mn1 pairs at 2.94 Å and all of the Mn3–V pairs at 4.17 Å)", "energy_meV_per_magnetic_atom": 2.8}, {"order": "Mn and Cr opposed to V (spins opposed in none of the Cr1–Mn3 pairs at 2.88 Å, all of the Cr2–V pairs at 2.90 Å, none of the Cr2–Mn1 pairs at 2.94 Å and all of the Mn3–V pairs at 4.17 Å)", "energy_meV_per_magnetic_atom": 3.8}]}, "structure": {"cell": {"a": 8.243, "b": 8.24, "c": 8.383, "alpha": 62.35, "beta": 62.2, "gamma": 62.45}, "sites": [["Mn", "1a", 0, 0, 0], ["Mn", "1a", 0.206, 0.2049, 0.2073], ["Mn", "1a", 0.5073, 0.4904, 0.498], ["Cr", "1a", 0.3552, 0.3525, 0.3562], ["Cr", "1a", 0.8585, 0.847, 0.8536], ["V", "1a", 0.7056, 0.7042, 0.7131], ["P", "1a", 0.1102, 0.4051, 0.8018], ["P", "1a", 0.3111, 0.8927, 0.6028], ["P", "1a", 0.4037, 0.8001, 0.104], ["P", "1a", 0.6095, 0.2982, 0.9088], ["P", "1a", 0.8052, 0.1025, 0.4166], ["P", "1a", 0.9024, 0.6066, 0.307], ["O", "1a", 0.0411, 0.2434, 0.8451], ["O", "1a", 0.1033, 0.4567, 0.306], ["O", "1a", 0.1067, 0.9023, 0.7501], ["O", "1a", 0.1752, 0.3845, 0.9503], ["O", "1a", 0.2433, 0.8565, 0.0283], ["O", "1a", 0.2627, 0.4213, 0.5977], ["O", "1a", 0.3104, 0.0941, 0.4586], ["O", "1a", 0.3664, 0.7352, 0.5243], ["O", "1a", 0.3824, 0.9457, 0.1758], ["O", "1a", 0.415, 0.5949, 0.2486], ["O", "1a", 0.4637, 0.2965, 0.1079], ["O", "1a", 0.4621, 0.8363, 0.6947], ["O", "1a", 0.5397, 0.3281, 0.7591], ["O", "1a", 0.5987, 0.2605, 0.4285], ["O", "1a", 0.6099, 0.7773, 0.9454], ["O", "1a", 0.6934, 0.4602, 0.8462], ["O", "1a", 0.75, 0.533, 0.3363], ["O", "1a", 0.772, 0.0957, 0.924], ["O", "1a", 0.7767, 0.9417, 0.6194], ["O", "1a", 0.8496, 0.0355, 0.2586], ["O", "1a", 0.8381, 0.688, 0.4661], ["O", "1a", 0.9229, 0.7606, 0.1034], ["O", "1a", 0.9477, 0.6091, 0.7787], ["O", "1a", 0.9516, 0.1703, 0.4024]], "relaxed_in": "r²SCAN+U (U = 1.7 eV on Mn, 1 eV on Cr and 1 eV on V)", "starting_structure": "a calculated one from the Materials Project"}, "ground_state": {"method": "r²SCAN+U", "program": "dft", "energy_above_hull_meV_per_atom": 90}, "notes_on_the_results": {"notes": ["By their coarse meshes of k-points, the list's energies can be several meV off.", "The magnetic order is undecided, since the lowest states are too close to rank with confidence. One of them has opposed spins and no net moment, and the values are for another. Spins are opposed in all of the Cr1–Mn3 pairs at 2.87 Å and in none of the Cr2–V pairs at 2.90 Å.", "No state is clearly lower than this one, of those found from 88 collinear starts. The list's distances and energies, per Mn or Cr or V atom, are from rougher runs with fewer k-points, on the structure relaxed from parallel spins. With the two compared states relaxed and with the full k-points, this state lies 2.0 meV per Mn or Cr or V atom below parallel spins. The gap depends on the order: in r²SCAN+U and on the same k-points, another state, with opposed spins and no net moment, has a gap that is 0.14 eV wider. The list leaves out further states, from −0.3 up.", "The electrons with a U may settle in several states, and this is the lowest that a search found in this cell."]}}